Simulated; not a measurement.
{"formula": "KTlF2", "space_group": "P2_1/m", "property": "spin–orbit splittings at the band edges", "method": {"name": "r²SCAN with spin–orbit coupling", "program": "dft", "known_error": "In our tests on 11 semiconductors with no atom heavier than tellurium, r²SCAN's split-off energies were typically 5% under the measured ones (in Carrier and Wei, arXiv:cond-mat/0403409), while its gaps are usually too narrow, and its spin splittings have had only one test against measurement (Sakano et al., arXiv:1205.3005)."}, "notes": ["The bands, and so the gap, were made self-consistent with spin–orbit coupling, with no atom moved.", "The crystal has an inversion, which with time reversal keeps every level twofold, so no band's spins are split.", "Coordinates of k are in the reciprocal axes of the conventional cell.", "The remaining notes are on the crystal's structure and ground state.", "Without spin–orbit coupling, the gap in r²SCAN of a halide of Tl or Pb is typically about 10% too narrow.", "With spin–orbit coupling a gap in r²SCAN is usually too narrow, so it needn't be nearer the real one than the gap without."], "values": {"r²SCAN_gap_without_the_coupling_eV": 3.42, "r²SCAN_gap_with_the_coupling_eV": 3.24, "valence_top_at": "near k = (0.49, 0.36, −0.51)", "conduction_bottom_at": "near k = (0, 0.37, 0.5)", "valence_spin_splitting_meV": 0, "valence_spin_splitting_coefficient_α_eV_Å": 0, "conduction_spin_splitting_meV": 0, "conduction_spin_splitting_coefficient_α_eV_Å": 0}, "structure": {"cell": {"a": 5.41, "b": 5.314, "c": 5.63, "beta": 91.09}, "sites": [["K", "2e", 0.0015, 0.25, 0.2617], ["Tl", "2e", 0.5088, 0.25, 0.7729], ["F", "2e", 0.0337, 0.25, 0.747], ["F", "2e", 0.5028, 0.25, 0.3392]], "relaxed_in": "r²SCAN", "starting_structure": "a calculated one from the Open Quantum Materials Database"}, "ground_state": {"method": "r²SCAN", "program": "dft", "energy_above_hull_meV_per_atom": 24, "magnetic_order": "none"}, "notes_on_the_results": {"notes": ["Without the coupling, neither edge is a threefold level that lies clear of the other bands, so no split-off energy is given."]}, "run_times": {"this_property": ["r²SCAN+SOC single point with band energies (8 atoms, 54 k-points, with a search for the band edges over many further k-points): 10 s on 16 vCPUs (Intel Xeon)."]}}